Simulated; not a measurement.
{"series": "Knocking atoms off α-cristobalite SiO₂(101) with 4.9 F per nm², then modified (O replaced by 2 F: 1 in the cell, or 0.6 per nm²), along the normal", "what_changes": "the kicked atoms", "about": "These values are gathered from the members' own records, and the series may have further members that aren't given here. A pair of members is compared in the methods that have both. The methods disagree on it if two put it in opposite orders, each by more than any stated margin, and it's otherwise too close to tell if one is within that margin. Signs are counted likewise. A percentage is null where the mean size is within the margin. Agreement between methods doesn't show that they're right.", "quantities": [{"quantity": "the least kick that takes it off, in eV", "methods_and_checks": ["Molecular dynamics in r²SCAN in VASP, on few k-points, with each threshold found to within 3%. Where surfaces are compared, each has one site, chosen for its few bonds to the host, and beside a foreign atom if any is. It needn't be the easiest site. A group's atoms all get the same velocity, and the threshold for a recoil of just one of them could be quite different. A sample was searched again in other functionals. Three thresholds in r²SCAN were checked against electron-beam damage. A threshold's largest part is the energy to free an atom, which was checked by 24 elements' cohesive energies, without zero-point or spin–orbit terms. In r²SCAN those are a mean of 0.36 eV (6%) off, and the differences between elements 0.51 eV (25%), of which 94% have the right sign. The three thresholds meet the marks that were set beforehand, and those differences miss theirs, of 20%. Neither check has a surface of this sort, so it's unchecked."], "members": [{"member": "Si from atom 88, with 4 bonds to F and O", "note": "SiF₂ leaves. Its own record lists doubts.", "r²SCAN": 19.8}, {"member": "SiF₂ from atom 88, with 2 bonds to O", "note": "SiF₂O leaves.", "r²SCAN": 17.2}]}, {"quantity": "the frozen removal energy, in eV", "methods_and_checks": ["In VASP, on few k-points. The energy to take the kicked atoms far away with every atom frozen, theirs and the slab's, as single points on the r²SCAN structure. The slab and the free atoms are each neutral, and each the lowest that a few starting spins led to. The other methods start from r²SCAN's electronic states, and only rVV10 has long-range dispersion. Nothing relaxes, so it's more than a desorption energy. It can't be measured."], "members": [{"member": "Si from atom 88, with 4 bonds to F and O", "note": "Its own record lists doubts.", "r²SCAN": 22.98, "r²SCAN+rVV10": 23.1, "PBEsol": 23.21, "RPBE": 21.35, "HSE06": 22.75}, {"member": "SiF₂ from atom 88, with 2 bonds to O", "r²SCAN": 10.56, "r²SCAN+rVV10": 10.75, "PBEsol": 10.47, "RPBE": 9.33, "HSE06": 10.31}], "agreement": {"margin": 0.1, "all methods": {"on_each_member's_sign": {"agree": 2, "disagree": 0}, "on_each_pair's_order": {"agree": 1, "disagree": 0}}, "r²SCAN+rVV10 against r²SCAN": {"on_each_member's_sign": {"agree": 2, "disagree": 0}, "on_each_pair's_order": {"agree": 1, "disagree": 0}, "mean_difference": 0.155, "mean_absolute_difference_as_percent_of_the_mean_size": 0.9, "mean_absolute_difference_in_changes_between_members_as_percent_of_their_mean_size": 0.6}, "PBEsol against r²SCAN": {"on_each_member's_sign": {"agree": 2, "disagree": 0}, "on_each_pair's_order": {"agree": 1, "disagree": 0}, "mean_difference": 0.07, "mean_absolute_difference_as_percent_of_the_mean_size": 1.0, "mean_absolute_difference_in_changes_between_members_as_percent_of_their_mean_size": 2.6}, "RPBE against r²SCAN": {"on_each_member's_sign": {"agree": 2, "disagree": 0}, "on_each_pair's_order": {"agree": 1, "disagree": 0}, "mean_difference": -1.43, "mean_absolute_difference_as_percent_of_the_mean_size": 8.5, "mean_absolute_difference_in_changes_between_members_as_percent_of_their_mean_size": 3.2}, "HSE06 against r²SCAN": {"on_each_member's_sign": {"agree": 2, "disagree": 0}, "on_each_pair's_order": {"agree": 1, "disagree": 0}, "mean_difference": -0.24, "mean_absolute_difference_as_percent_of_the_mean_size": 1.4, "mean_absolute_difference_in_changes_between_members_as_percent_of_their_mean_size": 0.2}}}]}